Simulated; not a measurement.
{"film": "Ni2Al3", "face": "Ni₂Al₃(10-11)", "precursor": "Ni(iPr-amd)2", "co_reactants": ["AlH(CH3)2"], "abbreviations": {"HiPr-amd": "N,N'-diisopropylacetamidine, C8H18N2", "iPr-amd": "N,N'-diisopropylacetamidinate, C8H17N2"}, "about": "A calculated cycle of thermal atomic layer deposition (ALD), in growth on one face of the film itself, so it says nothing of nucleation on another material. Its values are calculated, and use a measurement only where they say so. The precursor and the process may never have been tried, and volatility wasn't calculated. * marks an adsorbed species, (g) a gas and (s) a solid. Formulas show which atoms are joined, and no multiple bonds.", "caveat": "In rev-vdW-DF2's tests of this slab with Cl, CO and an adatom, a finer k-mesh than the energies' moved an energy of adsorption by up to 0.01 eV (0.9%), a wider cell (where the site was the same) by 0.01 eV (0.9%), and more held layers by 0.04 eV (2.9%), where the percentages are of those energies' mean size.", "series": ["Thermal ALD on Ni₂Al₃(10-11) with AlH(CH3)2, in which the metal's precursor changes", "Thermal ALD on Ni₂Al₃(10-11) from Ni(iPr-amd)2, in which the co-reactant changes", "Thermal ALD from Ni(iPr-amd)2 and AlH(CH3)2, in which the film or its face changes"], "conditions": "Ni(iPr-amd)2 at 10 Pa for 2 s, then AlH(CH3)2 at 100 Pa for 10 s, each followed by 5 s in vacuum. Single AlH(CH3)2 units are in equilibrium with larger molecules, which are taken to land as such units with no barrier.", "method": {"slab": "The slab was cut from the crystal at rev-vdW-DF2's lattice (a = 4.023, c = 4.895 Å), and is 8.5 Å thick, with its lowest 56% of atoms held and Al outermost. In rev-vdW-DF2 it had the lowest surface energy of 27 endings of 9 low-index faces that aren't polar, each in its smallest cell, at chemical potentials midway between those of the film's equilibria with its two neighbouring solids.", "dft": "Plane-wave PAW DFT in our DFT code. Each adsorbed fragment and each step was calculated alone on a slab about 11 to 14 Å wide. Learned potentials proposed poses and paths, and rev-vdW-DF2 gave the structures and the adsorbates' harmonic vibrations. r²SCAN+rVV10, optB88-vdW and RPBE are single points on those. optB88-vdW is close kin to rev-vdW-DF2, so their agreement shows little. RPBE has no dispersion, and can leave a molecule unbound on those structures, which acts as a false barrier to its landing, so its kinetics means little for bulky precursors.", "network": "The steps were listed by rule: the loss of each ligand, the scissions of small fragments, chosen transfers of H and of ligands, and the ways to volatile products. A step outside that list may be faster. A metal complex or silane that any of our cycles doses is taken only in the pose in which it lands, even where a step makes it on the face. Some have a form that is lower by 0.2 to about 2 eV, so such a step can be far too slow. A larger ligand breaks down only by the one or two routes that a rough search with the learned potential PET-MAD found easiest, and takes H in one order. That choice matters: for one Ru precursor, adding other cycles' carbon fragments cut the growth 7 to 600 times, and the precursor's own deposition thousands of times. The co-reactant by itself runs on all this cycle's steps, which depend on the precursor's ligands, so its own deposit, and whether growth counts as self-limited, can differ greatly between cycles on one face.", "rates": "Harmonic transition-state theory, on the adsorbates' own modes less a saddle's lowest, with those under 50 cm⁻¹ raised to that, and ideal gases with their full entropy. There's no tunnelling, and equivalent paths count once. Diffusion and a molecule's landing in its adsorbed state are assumed to have no barrier. An atom joins or leaves a solid, with no barrier, as a bare adatom. On a flat face a lone one usually lies well above the solid, so the last ligand may leave more easily at a real step or island. A metal atom can also do so with one of the face's O, as at a kink, and in a further run with one halogen. Either can give etching, which may or may not be real. Where DFT's layers of a compound film's own elements, or of Al or Zn, gather into islands, atoms also pass straight between those and the solids, which can speed etching as well as growth, though a step's values are a lone adatom's. Other atoms first have to leave theirs.", "simulation": "Our own mean-field rate equations, with 15 sites a nm² and nothing fitted to measurements, ran from the clean face for up to 100 cycles. Residues can go on building up for thousands, so even a growth that isn't marked as still changing may later fall, or stop. By-products never return, one with a metal, Si or B but no C or H leaves no faster than its vapour pressure in that functional allows (where it isn't also a reactant, and the calculated solids and 100 Pa of O2 can make it up; RPBE's is often many powers of ten above the others', and can give false etching), and the face keeps its structure. In a cycle, residues stay on top and block the face, and a solid that their chemical potentials favour is only noted. The precursor was also run by itself, on the steps that all its cycles on this face share, and once more with its metal's carbides, nitrides, oxides and phosphides free to grow and one atomic layer of the film within reach. Any carbon of its own can also become graphite, with no barrier, in a third such run, and in no other. In those three its own O, and its N except on a nitride, are crowded as its other fragments are. No other solid has a surface of its own, so the model can miss the growth of an oxide that ends a real window. The cycles ended sooner only where they repeated exactly, or were very slow to integrate. Any others are marked as still changing if their deposit varied by over 5% plus 0.005 atoms a nm² in the last 30, unless they swing. A swing's mean can depend on the time steps. The metal and each calculated compound of the film's two elements can grow, with no barrier to nucleation or to mixing, though a bare metal atom reaches a compound only through its pure solid, and one atomic layer of the earlier film can react in each cycle, or in the whole of a reactant's run by itself. Many windows rest on that depth. Bare foreign adatoms that are under 1e-20 a site name no solid, unless the face also holds islands of them, or bare carbon chains.", "crowding": "A fragment's binding weakens as in DFT's layers of it, or of one with the same two or more atoms other than H, and steeply beyond the densest, which a small cell can make too sharp for a large ligand. Any other, and NH3, is raised by the layer's spreading pressure times its van der Waals footprint, and if it's volatile by at most its binding. Any attraction in DFT's layers is left out, unless single atoms gather into islands. A gas with a calculated vapour pressure counts as volatile above 1e-4 Pa, a sharp switch that can itself start or stop the growth. Only this cycle's own layers lend their curves, so another cycle on this face may crowd the same fragment differently. A molecule that may lie on top of the layer takes almost no room, so one that evaporates slowly can pile up past a layer. A metal complex's saddle is raised as its reactants are, and any other by the mean of its two sides. There are no hydrogen bonds between unlike species, so NH3 and H2O are hindered too much. In 5678 of our rev-vdW-DF2 calculations of a fragment or a saddle in a layer of another, made after this rule was chosen, the mean rise was 0.52 eV, and 0.80 eV by this rule, whose mean error was 0.50 eV (77% of the rises' mean size). 40% of those layers were of O, CO, Cl or F, and 75% on pure metals. A full layer can jam, since a step's products need their whole size in it, which can give a false lack of growth. Growth can be very sensitive to those sizes: making one residue 7% smaller cut one cycle's a hundredfold, and giving fragments that differ only in H their own sizes, in place of one, moved some onsets by over 200 K, in several functionals alike. The model also assumes that H crowds only H, that bare metal atoms crowd only each other, that a co-reactant's own O, N, halogen, Si, B, Al or Zn species crowd only each other (but for O beside a halide or oxide precursor), and that all the rest crowd each other. In DFT's layers those groups do crowd each other. The assumption stands in for a real layer's defects and for reactions on top of it, so the groups' amounts can add up to more than a real face holds. One further run has a single group. Where a layer was calculated in two cells, and its lone fragment binds more strongly in the wider one than in the narrower, that gain is left out, as is any smaller repulsion."}, "checks_against_measurements": ["This model missed our pass mark against published processes (70% of each outcome right, and temperatures within 50 K, better than guessing their median and 75% in order). So did an earlier version, whose cases guided its changes. It ran at its own doses, on flat faces, and is fitted to no case, but wasn't built blind to any. Growth counted, self-limited or not, at any temperature that the paper tried, unless one foreign solid stayed favoured. The figures are rev-vdW-DF2's. Its new cases are too few for a pass. Of 6 processes that grew the metal, it grew it in 3, but all of those are just old cases with one more dose. In 6 that grew an oxide or a nitride, it grew no metal, but nothing else either. For 7 precursors, its temperatures of decomposition were a mean 219 K from the published ones (42% of the absolute temperature; +162 K with its sign), or 120 K (23%; +40 K) if their carbon can become graphite, against 85 K for guessing their median. Many of the published ones are only upper bounds, and one is disputed. On the old cases, which are no test of the changes, it grew the metal in 19 of the 24 that did (RPBE in 4, and rev-vdW-DF2 in 2 if every adsorbate crowds every other), and wrongly in 3 of the 11 that didn't. It was off by 78 K (16%; +58 K) in 18 lowest reported temperatures of growth, against 47 K for guessing, and by 267 K (50%; +255 K) in 8 of decomposition, or 126 K (24%; +37 K) with graphite, against 86 K. Temperatures outside 50 to 650 °C count as those ends, and without graphite 9 of the 15 precursors didn't decompose below 650 °C. Most of the processes that grew the metal burn the ligands of Ru, Rh or Ir, and none confirms the model's growth from a chloride, or of a silicide or an aluminide.", "The model also missed our pass mark on published processes for Co, Cu, Ni, Pt, W and four nitrides, with no silicide or aluminide among them. They were listed beforehand, but the model was then changed after runs on closely related cycles, and a few weren't calculated. In rev-vdW-DF2 it grew the metal in 13 of 15 that did (7 if every adsorbate crowds every other, and 4 in RPBE), though two of those were only a Cu precursor's own decomposition. The count stayed at 13 until more of nitrogen's steps were added, which made it 14, but that came after these results had been seen, so the gain is no test. It grew the metal in just 2 of 12 more that had been set aside as poorer tests. It grew a conducting nitride in 2 of 10 that did, and only from 450 °C. Of 28 that gave an oxide, another nitride or nothing, it wrongly grew the conductor in 11 (4 with that crowding), and nothing in 14. With O₂ or O₃ as the only co-reactant, all 12 processes of Co, Cu, Ni and W really gave oxides, but it gave the metal in 7. It was off by a mean 122 K (23% of the absolute temperature; +89 K with its sign) in 11 lowest reported temperatures of growth, most of all on the nitrides, against 79 K for guessing their median. In 11 temperatures of decomposition, many only bounds and none on Cu or Ni, it was off by 264 K (51%; +264 K), or 135 K (26%; +84 K) with graphite, against 66 K. Those figures count as 650 °C the 2 that didn't grow below that, and the 7 that didn't decompose (1 with graphite).", "Against the tabulated enthalpies of 26 whole reactions of 12 precursors (halides, carbonyls and RuO₄), for each molecule of precursor, the mean absolute error was 1.57 eV (47% of the mean size) in rev-vdW-DF2, 1.59 (47%) in r²SCAN+rVV10, 1.94 (57%) in optB88-vdW and 1.76 (52%) in RPBE. Every one was too far uphill in every method, so the methods' spread doesn't show this error. VASP repeated three of them in all but RPBE, and was a further 0.05 to 0.36 eV uphill (2% to 13% of the error). In rev-vdW-DF2, 93 differences between them of over 0.3 eV (5.1 on average) were 15% off, and 95% had the right sign. So rev-vdW-DF2 missed our pass mark (0.5 eV and 15%). For 3 that burn two precursors' ligands, the mean absolute error was 5.53 eV (8.9% of the mean size) in rev-vdW-DF2, 4.46 (7.1%) in r²SCAN+rVV10, 5.67 (9.1%) in optB88-vdW and 4.88 (7.8%) in RPBE. So rev-vdW-DF2 missed our pass mark (the same).", "Against 15 barriers of small molecules on Ru, Rh, Ir and NiAl, derived from measurements (three are those of functionals that match molecular beams, one of them RPBE), the mean absolute error was 0.41 eV (46% of the mean size) in rev-vdW-DF2, 0.50 (55%) in r²SCAN+rVV10, 0.35 (39%) in optB88-vdW and 0.16 (18%) in RPBE. On average rev-vdW-DF2 put the 7 from the gas 0.56 eV (77%) too low, the 5 splittings on the surface 0.29 eV (31%) too low and the 3 recombinations 0.28 eV (22%) too high. In rev-vdW-DF2, 29 differences between them of over 0.2 eV (0.87 on average) were 58% off, and 86% had the right sign. So rev-vdW-DF2 missed our pass mark (0.2 eV and 25%, with differences under 50% off and 85% right in sign). RPBE met it. Trends between faces are barely tested. No measured case had a halogen, a precursor or a large ligand, or was on Mo or a silicide.", "Against 9 binding energies of H, O and small molecules on Ru, Rh and Ir, derived from measurements, the mean absolute error was 0.33 eV (29% of the mean size) in rev-vdW-DF2, 0.49 (43%) in r²SCAN+rVV10, 0.33 (29%) in optB88-vdW and 0.29 (25%) in RPBE. In rev-vdW-DF2, all of them were too strong. RPBE's error is mostly that of NH₃ and two alkanes, which it binds too weakly or not at all. In rev-vdW-DF2, 7 differences between them of over 0.2 eV (0.61 on average) were 25% off, and 100% had the right sign. So rev-vdW-DF2 missed our pass mark (0.2 eV and 25%, with differences under 50% off and 85% right in sign). Trends between faces are barely tested. No measured case had a halogen, a precursor or a large ligand, or was on Mo or a compound."], "this_network": {"fragments": 72, "steps": {"with a saddle": 108, "with no saddle on their lowest proposed path": 1}, "layers": 15}, "how_steps_are_given": "Each functional's list is the reaction energy and the barrier (electronic, in eV), and log10 of the rate constant per second at 200, 300 and 400 °C. All are for the bare face, and count from reactants that lie apart, so crowding changes them. A rate is the constant times each reactant's coverage, and a landing's is for one site at its dose's pressure. The bonds and the prefactor are rev-vdW-DF2's, and the prefactor goes with the electronic barrier at 300 °C. The lists of fastest steps rank only scissions, chosen transfers and desorption, and not additions or most other reverse steps, which may be faster.", "cycle": {"simulation": "rev-vdW-DF2's at 400 °C", "outcome": "the cycles deposit an excess of the co-reactant's metal, off the film's composition, with solid C favoured; the co-reactant by itself, from the clean face, goes on depositing its own metal", "its last cycle's balance for each Ni atom, to two figures, without traces but with side reactions, which an endless supply of gas can make huge": "Ni(iPr-amd)2(g) + 400000 [AlH(CH3)2]2(g) + 11 [AlH(CH3)2]3(g) + 2.8e+07 AlH(CH3)2(g) → 0.07 Ni2Al3(s) + 0.02 Ni3Al4(s) + 0.8 NiAl3(s) + 9.4e+06 Al(s) + 2 Al(iPr-amd)(CH3)2(g) + 1.9e+07 Al(CH3)3(g) + 1700 AlH2(CH3)(g) + 0.85 C2H4(g) + 0.69 C2H2(g) + 1.4e+07 H2(g) + 640 CH3(g) + 450 CH4(g)", "route": "One closed route along that cycle's net flows, for one unit of NiAl3. Others run beside it, so its net reaction needn't be the balance.", "net": {"reaction": "Ni(iPr-amd)2(g) + 5/2 [AlH(CH3)2]2(g) → NiAl3(s) + 2 Al(iPr-amd)(CH3)2(g) + CH3(g) + 5 CH4(g)", "electronic energy, and free energy at 200, 300 and 400 °C with each gas at 1 bar, in eV": {"rev-vdW-DF2": [-5.93, -8.14, -8.63, -9.11], "r²SCAN+rVV10": [-6.25, -8.46, -8.95, -9.43], "optB88-vdW": [-5.4, -7.61, -8.11, -8.58], "RPBE": [-6.22, -8.43, -8.92, -9.4]}, "agreement": "The functionals agree on the sign at 300 °C, where they differ by up to 0.84 eV, or 10% of its mean size.", "by_other_methods": {"about": "Enthalpy at 298 K, partly from measurement. The gases and the solid's free atoms are in each method, in Gaussians, with rev-vdW-DF2's vibrations. The atoms condense by their elements' measured enthalpies of sublimation (CRC Handbook, 2000), and a compound forms from its elements in rev-vdW-DF2. It has no spin–orbit coupling, whose lowering of a heavy atom would put deposition further downhill. No rate or simulation uses it. Against the tabulated enthalpies of 12 reductions of gaseous halides and oxides by H₂, the mean absolute error was 0.46 eV (20% of the mean size) in ωB97M-V, 0.55 (23%) in ωB97M(2) and 0.35 (15%) in CCSD(T). So ωB97M-V missed our pass mark (0.5 eV and 15%). On the 26 reactions by which the slabs' methods were checked, the mean absolute error was 0.72 eV (21% of the mean size) in ωB97M-V, 0.85 (25%) in ωB97M(2) and 0.32 (9.4%) in CCSD(T). On the 3 that burn ligands, the mean absolute error was 1.68 eV (2.7% of the mean size) in ωB97M-V, 1.68 (2.7%) in ωB97M(2) and 0.32 (2.1%) in CCSD(T) (on the 1 that gave a value). No scored case had Rh or Ir. The double hybrid ωB97M(2) can break down on Ni and Co complexes: it gives 4.0 eV for Ni(CO)4 → Ni + 4 CO, over twice CCSD(T)'s 1.9. No scored case had Co.", "enthalpy_at_25_°C_eV": {"ωB97M-V": -5.64, "ωB97M(2)": -5.4}}}, "doses": [{"dose": "Ni(iPr-amd)2", "sum": "Ni(iPr-amd)2(g) + 4 Al(CH3)* + Al* → NiAl3(s) + 2 Al(iPr-amd)(CH3)2(g)", "steps": [{"step": "Ni(iPr-amd)2(g) → Ni(iPr-amd)2*", "rev-vdW-DF2": [-5.19, 0.0, 3.6, 3.6, 3.6], "r²SCAN+rVV10": [-5.25, 0.0, 3.6, 3.6, 3.6], "optB88-vdW": [-5.4, 0.0, 3.6, 3.6, 3.6], "RPBE": [-2.07, 0.0, 3.6, 3.6, 3.6]}, {"step": "Ni(iPr-amd)2* → Ni(iPr-amd)* + iPr-amd*", "rev-vdW-DF2": [0.58, 7.4, 8.5, 9.3], "r²SCAN+rVV10": [-1.32, 0.67, 6.5, 7.7, 8.6], "optB88-vdW": [-1.24, 0.56, 7.6, 8.7, 9.4], "RPBE": [-1.87, 0.47, 8.6, 9.5, 10.1], "bonds_at_the_saddle": "Ni–N 2.77 Å", "log10_prefactor": 13.6}, {"step": "Ni(iPr-amd)* → Ni* + iPr-amd*", "rev-vdW-DF2": [-0.15, 2.2, 4.1, 5.4], "r²SCAN+rVV10": [-0.02, -0.2, 2.1, 3.8], "optB88-vdW": [-0.18, 1.01, 2.6, 4.4, 5.7], "RPBE": [-0.37, 0.9, 3.8, 5.4, 6.5], "bonds_at_the_saddle": "Ni–N 4.30 Å", "log10_prefactor": 13.3}, {"step": "Al(CH3)* + iPr-amd* → Al(iPr-amd)(CH3)*", "times": "2", "note": "Its top is the highest of several saddles.", "rev-vdW-DF2": [0.06, -3.7, -1.3, 0.4], "r²SCAN+rVV10": [0.08, 1.56, -5.5, -2.8, -0.9], "optB88-vdW": [0.02, 1.35, -3.2, -0.9, 0.7], "RPBE": [0.73, 2.11, -11.3, -7.6, -5.0], "bonds_at_the_saddle": "Al–N 3.28 Å", "log10_prefactor": 11.0}, {"step": "Al(CH3)* → Al* + CH3*", "times": "2", "rev-vdW-DF2": [-0.22, 0.72, 4.6, 5.9, 6.8], "r²SCAN+rVV10": [-0.18, 0.81, 3.6, 5.1, 6.1], "optB88-vdW": [-0.22, 0.76, 4.2, 5.5, 6.5], "RPBE": [-0.11, 0.93, 2.4, 4.0, 5.2], "bonds_at_the_saddle": "Al–C 2.46 Å", "log10_prefactor": 12.2}, {"step": "Al(iPr-amd)(CH3)* + CH3* → Al(iPr-amd)(CH3)2*", "times": "2", "rev-vdW-DF2": [0.87, 1.53, -3.6, -0.7, 1.4], "r²SCAN+rVV10": [0.88, 1.56, -4.0, -1.0, 1.1], "optB88-vdW": [0.86, 1.59, -4.3, -1.2, 0.9], "RPBE": [1.04, 1.26, -0.8, 1.7, 3.4], "bonds_at_the_saddle": "Al–C 2.54 Å", "log10_prefactor": 12.8}, {"step": "Al(iPr-amd)(CH3)2* → Al(iPr-amd)(CH3)2(g)", "times": "2", "rev-vdW-DF2": [1.73, 1.73, 3.7, 6.8, 9.0], "r²SCAN+rVV10": [1.86, 1.86, 2.2, 5.6, 8.0], "optB88-vdW": [1.89, 1.89, 2.0, 5.4, 7.8], "RPBE": [-0.59, 0.0, 13.0, 13.1, 13.1], "log10_prefactor": 22.0}, {"step": "Ni* → Ni(s)", "reaction_energy_eV": {"rev-vdW-DF2": 0.06, "r²SCAN+rVV10": -0.2, "optB88-vdW": 0.13, "RPBE": 0.2}}, {"step": "1/3 Ni(s) + Al* → 1/3 NiAl3(s)", "times": "3", "reaction_energy_eV": {"rev-vdW-DF2": -0.47, "r²SCAN+rVV10": -0.54, "optB88-vdW": -0.41, "RPBE": -0.43}}]}, {"dose": "AlH(CH3)2", "sum": "5/2 [AlH(CH3)2]2(g) → 4 Al(CH3)* + Al* + CH3(g) + 5 CH4(g)", "steps": [{"step": "[AlH(CH3)2]2(g) → 2 AlH(CH3)2*", "times": "5/2", "rev-vdW-DF2": [-2.11, 0.0, 4.8, 4.4, 2.9], "r²SCAN+rVV10": [-2.14, 0.0, 4.9, 4.8, 4.2], "optB88-vdW": [-2.23, 0.0, 4.8, 4.5, 3.1], "RPBE": [-1.3, 0.0, 4.7, 3.1, 1.5]}, {"step": "AlH(CH3)2* → AlH(CH3)* + CH3*", "times": "5", "rev-vdW-DF2": [-0.46, 0.18, 10.0, 10.4, 10.6], "r²SCAN+rVV10": [-0.53, 0.09, 11.1, 11.2, 11.3], "optB88-vdW": [-0.41, 0.27, 9.1, 9.6, 10.0], "RPBE": [-0.5, 0.31, 8.7, 9.2, 9.6], "bonds_at_the_saddle": "Al–C 2.40 Å", "log10_prefactor": 12.0}, {"step": "AlH(CH3)* → Al(CH3)* + H*", "times": "4", "rev-vdW-DF2": [-0.14, 0.25, 10.6, 11.1, 11.4], "r²SCAN+rVV10": [-0.17, 0.27, 10.4, 10.9, 11.2], "optB88-vdW": [-0.17, 0.23, 10.8, 11.2, 11.5], "RPBE": [-0.13, 0.27, 10.4, 10.9, 11.2], "bonds_at_the_saddle": "Al–H 3.01 Å", "log10_prefactor": 13.3}, {"step": "AlH(CH3)* → AlH* + CH3*", "rev-vdW-DF2": [-0.13, 0.57, 6.3, 7.3, 8.0], "r²SCAN+rVV10": [-0.16, 0.56, 6.4, 7.4, 8.1], "optB88-vdW": [-0.17, 0.57, 6.3, 7.3, 8.0], "RPBE": [-0.02, 0.74, 4.5, 5.8, 6.7], "bonds_at_the_saddle": "Al–C 2.46 Å", "log10_prefactor": 12.3}, {"step": "AlH* → Al* + H*", "rev-vdW-DF2": [-0.22, 0.48, 8.2, 9.0, 9.6], "r²SCAN+rVV10": [-0.19, 0.62, 6.6, 7.8, 8.5], "optB88-vdW": [-0.22, 0.5, 7.9, 8.8, 9.5], "RPBE": [-0.22, 0.53, 7.6, 8.6, 9.2], "bonds_at_the_saddle": "Al–H 2.78 Å", "log10_prefactor": 13.2}, {"step": "CH3* + H* → CH4*", "times": "5", "rev-vdW-DF2": [0.47, 1.55, -3.9, -1.0, 1.0], "r²SCAN+rVV10": [0.53, 1.68, -5.2, -2.1, 0.0], "optB88-vdW": [0.53, 1.66, -5.0, -2.0, 0.2], "RPBE": [0.3, 1.55, -3.9, -1.0, 1.0], "bonds_at_the_saddle": "C–H 1.45 Å", "log10_prefactor": 12.6}, {"step": "CH3* → CH3(g)", "rev-vdW-DF2": [2.63, 2.63, -11.2, -6.5, -3.3], "r²SCAN+rVV10": [2.53, 2.53, -10.2, -5.7, -2.6], "optB88-vdW": [2.64, 2.64, -11.3, -6.7, -3.4], "RPBE": [2.27, 2.27, -7.3, -3.3, -0.6], "log10_prefactor": 16.6}, {"step": "CH4* → CH4(g)", "times": "5", "rev-vdW-DF2": [0.13, 0.13, 11.2, 11.2, 11.2], "r²SCAN+rVV10": [0.14, 0.14, 11.1, 11.2, 11.2], "optB88-vdW": [0.16, 0.16, 10.8, 11.0, 11.0], "RPBE": [-0.05, 0.0, 13.0, 12.8, 12.6], "log10_prefactor": 12.4}]}]}, "competing_reactions": {"fastest_steps_of_each_reactant_and_ligand": {"Ni(iPr-amd)2*": [{"step": "Ni(iPr-amd)2* → Ni(iPr-amd)* + iPr-amd*", "values": "as above"}, {"step": "Ni(iPr-amd)2* → Ni(CH3CH(CH3)NC(CH3)NC(CH3)CH3)(iPr-amd)* + H*", "rev-vdW-DF2": [-0.07, 1.53, -1.4, 1.2, 3.0], "r²SCAN+rVV10": [-0.11, 1.63, -2.5, 0.3, 2.2], "optB88-vdW": [-0.14, 1.53, -1.4, 1.1, 3.0], "RPBE": [-0.1, 1.53, -1.4, 1.2, 3.0], "bonds_at_the_saddle": "C–H 1.99 Å", "log10_prefactor": 14.6}, {"step": "Ni(iPr-amd)2* + H* → Ni(iPr-amd)* + HiPr-amd*", "rev-vdW-DF2": [-0.66, 1.76, -4.6, -1.4, 0.8], "r²SCAN+rVV10": [-0.71, 1.87, -5.8, -2.4, 0.0], "optB88-vdW": [-0.56, 1.85, -5.6, -2.2, 0.2], "RPBE": [-0.92, 1.63, -3.2, -0.2, 1.8], "bonds_at_the_saddle": "Ni–N 2.94 Å, N–H 1.52 Å", "log10_prefactor": 14.1}, {"step": "Ni(iPr-amd)2* → Ni(iPr-amd)2(g)", "rev-vdW-DF2": [5.19, 5.19, -32.3, -22.7, -16.0], "r²SCAN+rVV10": [5.25, 5.25, -32.9, -23.2, -16.4], "optB88-vdW": [5.4, 5.4, -34.5, -24.5, -17.6], "RPBE": [2.07, 2.07, 0.9, 4.7, 7.3], "log10_prefactor": 22.9}], "AlH(CH3)2*": [{"step": "AlH(CH3)2* → AlH(CH3)* + CH3*", "values": "as above"}, {"step": "AlH(CH3)2* → Al(CH3)2* + H*", "rev-vdW-DF2": [0.05, 0.56, 6.3, 7.3, 8.0], "r²SCAN+rVV10": [-0.09, 0.51, 6.9, 7.8, 8.4], "optB88-vdW": [0.12, 0.64, 5.6, 6.7, 7.5], "RPBE": [0.13, 0.67, 5.1, 6.4, 7.2], "bonds_at_the_saddle": "Al–H 2.76 Å", "log10_prefactor": 12.3}, {"step": "AlH(CH3)2* → AlH(CH3)2(g)", "rev-vdW-DF2": [1.83, 1.83, -1.6, 1.6, 3.8], "r²SCAN+rVV10": [1.94, 1.94, -2.9, 0.6, 3.0], "optB88-vdW": [1.9, 1.9, -2.4, 1.0, 3.3], "RPBE": [1.33, 1.33, 3.7, 5.9, 7.5], "log10_prefactor": 17.6}], "iPr-amd*": [{"step": "iPr-amd* → CH3CH(CH3)NCCH3* + CH3CH(CH3)N*", "rev-vdW-DF2": [-0.87, 0.56, 7.3, 8.2, 8.8], "r²SCAN+rVV10": [-0.97, 0.57, 7.2, 8.1, 8.7], "optB88-vdW": [-0.95, 0.48, 8.2, 8.9, 9.4], "RPBE": [-0.47, 0.93, 3.4, 5.0, 6.1], "bonds_at_the_saddle": "C–N 2.02 Å", "log10_prefactor": 13.1}, {"step": "iPr-amd* → CH3CH(CH3)NC(CH3)NC(CH3)CH3* + H*", "rev-vdW-DF2": [-0.14, 1.07, 2.4, 4.0, 5.1], "r²SCAN+rVV10": [-0.11, 1.09, 2.1, 3.8, 4.9], "optB88-vdW": [-0.19, 1.06, 2.5, 4.1, 5.2], "RPBE": [0.08, 1.61, -3.4, -0.8, 1.1], "bonds_at_the_saddle": "C–H 1.65 Å", "log10_prefactor": 13.4}], "CH3*": [{"step": "CH3* → CH2* + H*", "rev-vdW-DF2": [-0.02, 1.44, -1.7, 0.7, 2.4], "r²SCAN+rVV10": [0.0, 1.56, -2.9, -0.3, 1.5], "optB88-vdW": [-0.07, 1.49, -2.2, 0.3, 2.1], "RPBE": [0.02, 1.5, -2.4, 0.2, 1.9], "bonds_at_the_saddle": "C–H 1.63 Å", "log10_prefactor": 13.4}, {"step": "CH3* → CH3(g)", "values": "as above"}]}, "the_precursor_alone": {"about": "One dose and purge of the precursor on the clean face at 400 °C, in rev-vdW-DF2's simulation.", "gases_given_off_less_taken_up_per_nm2": {"H2(g)": 7.9, "CH3CH(CH3)NCHCH3(g)": 3.3, "Ni(iPr-amd)2(g)": -2.1, "CH3CCH(g)": 1.1, "C2H2(g)": 0.5, "CH3CH(CH3)NC(CH3)NC(CH3)CH3(g)": 0.012}, "left_on_each_nm2": {"N*": 4.2, "CH2CC*": 2.9, "Al(iPr-amd)*": 0.49, "CH*": 0.078, "C2*": 0.066, "C*": 0.051}, "one_of_its_routes": "Ni2Al3(s) + Ni(iPr-amd)2(g) → 3 NiAl(s) + 2 CH3CH(CH3)NCHCH3(g) + 2 CH3CCH(g) + 2 H2(g) + 2 N*", "steps": [{"step": "Ni(iPr-amd)2(g) → Ni(iPr-amd)2*", "values": "as above"}, {"step": "Ni(iPr-amd)2* → Ni(iPr-amd)* + iPr-amd*", "values": "as above"}, {"step": "Ni(iPr-amd)* → Ni* + iPr-amd*", "values": "as above"}, {"step": "iPr-amd* → CH3CH(CH3)NCCH3* + CH3CH(CH3)N*", "times": "2", "values": "as above"}, {"step": "CH3CH(CH3)N* → CH3C(CH3)N* + H*", "times": "2", "rev-vdW-DF2": [0.11, 0.64, 7.5, 8.4, 9.1], "r²SCAN+rVV10": [0.1, 0.74, 6.4, 7.6, 8.4], "optB88-vdW": [0.08, 0.63, 7.6, 8.6, 9.2], "RPBE": [0.19, 0.56, 8.3, 9.1, 9.7], "bonds_at_the_saddle": "C–H 1.60 Å", "log10_prefactor": 14.1}, {"step": "CH3C(CH3)N* → CH3CCH3* + N*", "times": "2", "rev-vdW-DF2": [-0.82, 0.85, 5.6, 7.1, 8.1], "r²SCAN+rVV10": [-0.92, 0.75, 6.6, 7.9, 8.9], "optB88-vdW": [-0.91, 0.75, 6.5, 7.9, 8.8], "RPBE": [-0.93, 0.75, 6.6, 7.9, 8.9], "bonds_at_the_saddle": "C–N 2.47 Å", "log10_prefactor": 14.5}, {"step": "CH3CCH3* → CH3CCH2* + H*", "times": "2", "rev-vdW-DF2": [0.09, 1.07, 3.1, 4.9, 6.1], "r²SCAN+rVV10": [-0.04, 1.1, 2.8, 4.6, 5.9], "optB88-vdW": [0.06, 1.06, 3.2, 5.0, 6.2], "RPBE": [0.32, 1.17, 2.1, 4.0, 5.4], "bonds_at_the_saddle": "C–H 1.75 Å", "log10_prefactor": 14.3}, {"step": "CH3CCH2* → CH3CCH* + H*", "times": "2", "rev-vdW-DF2": [-0.38, 0.55, 8.3, 9.1, 9.8], "r²SCAN+rVV10": [-0.32, 0.6, 7.8, 8.8, 9.5], "optB88-vdW": [-0.46, 0.53, 8.5, 9.3, 9.9], "RPBE": [-0.36, 0.57, 8.1, 9.0, 9.7], "bonds_at_the_saddle": "C–H 1.75 Å", "log10_prefactor": 14.0}, {"step": "CH3CH(CH3)NCCH3* + H* → CH3CH(CH3)NCHCH3*", "times": "2", "rev-vdW-DF2": [-0.04, 0.47, 8.5, 9.4, 10.0], "r²SCAN+rVV10": [0.04, 0.56, 7.6, 8.6, 9.4], "optB88-vdW": [0.01, 0.51, 8.0, 9.0, 9.7], "RPBE": [-0.26, 0.21, 11.3, 11.7, 12.0], "bonds_at_the_saddle": "C–H 1.56 Å", "log10_prefactor": 13.5}, {"step": "CH3CH(CH3)NCHCH3* → CH3CH(CH3)NCHCH3(g)", "times": "2", "rev-vdW-DF2": [2.25, 2.25, -4.5, -0.5, 2.3], "r²SCAN+rVV10": [2.36, 2.36, -5.7, -1.4, 1.5], "optB88-vdW": [2.36, 2.36, -5.7, -1.5, 1.5], "RPBE": [1.06, 1.06, 8.1, 10.0, 11.2], "log10_prefactor": 19.3}, {"step": "CH3CCH* → CH3CCH(g)", "times": "2", "rev-vdW-DF2": [2.66, 2.66, -10.2, -5.4, -2.0], "r²SCAN+rVV10": [2.8, 2.8, -11.7, -6.6, -3.0], "optB88-vdW": [2.72, 2.72, -10.8, -5.9, -2.4], "RPBE": [1.87, 1.87, -1.8, 1.6, 3.9], "log10_prefactor": 18.0}, {"step": "2 H* → H2*", "times": "2", "rev-vdW-DF2": [0.8, 2.4, 4.2, 5.6], "r²SCAN+rVV10": [0.92, 1.19, 0.9, 3.0, 4.5], "optB88-vdW": [0.87, 1.13, 1.5, 3.5, 5.0], "RPBE": [0.73, 2.3, 4.2, 5.6], "bonds_at_the_saddle": "H–H 0.92 Å", "log10_prefactor": 13.4}, {"step": "H2* → H2(g)", "times": "2", "rev-vdW-DF2": [0.05, 0.05, 11.5, 11.4, 11.3], "r²SCAN+rVV10": [0.05, 0.05, 11.5, 11.4, 11.3], "optB88-vdW": [0.06, 0.06, 11.3, 11.3, 11.2], "RPBE": [-0.01, 0.0, 12.1, 11.9, 11.8], "log10_prefactor": 11.8}, {"step": "Ni* → Ni(s)", "values": "as above"}, {"step": "Ni2Al3(s) → 2 NiAl(s) + Al*", "reaction_energy_eV": {"rev-vdW-DF2": 0.41, "r²SCAN+rVV10": 0.47, "optB88-vdW": 0.44, "RPBE": 0.33}}, {"step": "1/3 Ni(s) + Al* → 1/3 NiAl3(s)", "times": "3", "values": "as above"}, {"step": "1/2 NiAl3(s) → 1/2 NiAl(s) + Al*", "times": "2", "reaction_energy_eV": {"rev-vdW-DF2": 0.09, "r²SCAN+rVV10": 0.14, "optB88-vdW": 0.04, "RPBE": 0.05}}]}, "by_thermodynamics": {"about": "Each reactant's most favourable overall reaction by itself or with the film, whatever its rate, among the calculated solids and this network's gases, by rev-vdW-DF2's free energy at 300 °C.", "Ni(iPr-amd)2": {"reaction": "5 Ni2Al3(s) + Ni(iPr-amd)2(g) → 11 NiAl(s) + 4 AlN(s) + 15/2 C(s) + 17/2 CH4(g)", "electronic energy, and free energy at 200, 300 and 400 °C with each gas at 1 bar, in eV": {"rev-vdW-DF2": [-15.51, -20.81, -21.74, -22.65], "r²SCAN+rVV10": [-16.55, -21.85, -22.79, -23.7], "optB88-vdW": [-15.92, -21.22, -22.16, -23.06], "RPBE": [-14.46, -19.77, -20.7, -21.61]}, "agreement": "The functionals agree on the sign at 300 °C, where they differ by up to 2.09 eV, or 10% of its mean size."}, "AlH(CH3)2": {"reaction": "AlH(CH3)2(g) → 1/4 Al4C3(s) + H2(g) + 5/4 CH4(g)", "electronic energy, and free energy at 200, 300 and 400 °C with each gas at 1 bar, in eV": {"rev-vdW-DF2": [-1.36, -1.75, -1.82, -1.89], "r²SCAN+rVV10": [-1.48, -1.88, -1.94, -2.01], "optB88-vdW": [-1.33, -1.72, -1.79, -1.85], "RPBE": [-0.99, -1.45, -1.52]}}}, "decomposition_in_the_gas": {"method": "Single points in Gaussian bases in our DFT code, on PBE0-D3(BJ) structures, for the single steps that a search with the learned potential OrbMol-v2 found likeliest. Saddles have transition-state theory's rates, and bonds that break without one a ceiling, from rejoining at every collision. The rates are for 10 Pa of the vapour in 100 Pa of N2, and are forward ones alone, so less is lost where the products rejoin. Surfaces, chains and routes of several steps aren't counted, and can be far faster. Against 5 measured rates of silanes' and aluminium alkyls' eliminations at high pressure, the rates were off by a mean factor of 18.1 in ωB97M-V, 19.8 in PBE0-D3(BJ) and 86.0 in r²SCAN-D4. As free-energy barriers, in ωB97M-V, 8 differences between them of over 0.2 eV (0.68 on average) were 29% off, and 100% had the right sign. So ωB97M-V missed our pass mark (tenfold, with differences under 50% off and 85% right in sign). No transition metal's rate was checked, nor the slowing at low pressure. These rates aren't in the simulation.", "Ni(iPr-amd)2": {"no_result": "It isn't given here."}, "AlH(CH3)2": {"fastest_at_400_°C": "AlH(CH3)2 → AlH(CH3) + CH3", "log10 of a ceiling on the calculated channels' forward rate per second at 200, 300 and 400 °C": {"ωB97M-V": [-20.9, -14.0, -9.5], "PBE0-D3(BJ)": [-19.9, -12.5, -7.8], "r²SCAN-D4": [-18.8, -11.5, -6.9], "ωB97M(2)": [-21.1, -13.9, -9.3], "CCSD(T)": [-20.2, -13.2, -8.7]}, "notes_on_the_results": {"doubts": ["The splitting of Al2H2(CH3)4 or Al3H3(CH3)6 isn't counted as decomposition. In ωB97M-V, under 0.1% of the formula units in 10 Pa are single AlH(CH3)2 at 100 °C, and 99.9% at 400 °C. The total lacks their reactions with each other, and the oligomers' own channels."]}}}}, "simulated_growth": {"about": "Simulated every 25 °C. Growth is the metal's atoms a nm² in the last cycle, and counts from 0.15. It's unlimited, as in chemical vapour deposition, if it's over 30 or if a dose of the precursor by itself still deposits over a quarter as much after 200 to 1,900 s of it, on the shared steps, which lack any traps or routes that this cycle's add. That deposit may then still be changing, by tenfold or more. What one reactant deposits otherwise is named at about that share, and etching is a net loss of the metal. Such rates assume an endless supply of gas. Self-limited growth needn't be saturated, since the cycle may clear the residues that stop a reactant by itself. A window is where growth is self-limited, the metal's share of the deposit is within 9 at.% of the film's, the precursor doesn't go on depositing with its residues, and no foreign solid is named. One is named only if it's favoured at the end of every dose (in unlimited growth, of the precursor's), among the elements and the incomplete set of compounds, nearly all binary, that were calculated. The face also has to hold over one atom a nm² of each of its foreign elements, even if only in whole ligands, so a solid may be favoured within a window too. Of several, the one that gains most for each of its atoms is named, though another may be more stable. All four functionals put every checked deposition from a halide, a carbonyl or RuO4 too far uphill, by about half of its enthalpy's mean size, so a lack of growth, or etching, may be false even where they agree.", "doubt": "As the precursor lands, a ligand already lets go of much of its hold on the metal, so its binding includes that, and its first barriers aren't those of the whole molecule. Whether a search finds such a form is partly chance, and can make similar precursors' binding differ by over 2 eV. The precursor's carbon has no sink in the model's main runs, so any that stays shuts the face, and limits the growth by assumption. A lack of deposition by the precursor alone, or a window's upper end, is therefore no sign that it's stable. In the other limit, if its carbon can also become graphite with no barrier, which may be too easy, the precursor alone still stops up to 650 °C in rev-vdW-DF2. Other residues, or fragments that don't reach bare C, can still shut the face, so that is no sign of stability either. In RPBE the equations couldn't be integrated at some temperatures up to 400 °C, which count as giving no growth.", "rev-vdW-DF2": {"outcomes": {"50 to 350 °C": "the cycles deposit an excess of the co-reactant's metal, with solid AlN favoured; the co-reactant by itself, from the clean face, goes on depositing its own metal", "375 °C": "the cycles deposit an excess of the co-reactant's metal, with solid C favoured; the co-reactant by itself, from the clean face, goes on depositing its own metal", "400 to 650 °C": "the cycles deposit an excess of the co-reactant's metal, off the film's composition, with solid C favoured; the co-reactant by itself, from the clean face, goes on depositing its own metal"}, "°C": [100, 150, 200, 250, 300, 350, 400], "Ni in a cycle": [0.015, 0.0063, 0, 0, 0, 0, 0.22], "Al in a cycle": [140, 9300, 44000, 130000, 630000, 1400000, 2100000], "Ni from the precursor alone, with no sink for its carbon": [0, 0, 0, 0, 0.0052, 0.0091, 0.0053], "Ni from the precursor alone, if its residues can form solids, and its carbon graphite, with no barrier": [0, 0, 0, 0, 0.0071, 0.024, 0], "atoms from AlH(CH3)2 alone, in one dose after a long exposure of the clean face": [820, 5300, 32000, 250000, 980000, 1800000, 2100000], "still_changing_in_the_last_cycle": "50 to 75, 125 and 200 °C", "C left in broken ligands by its first dose": [8.8, 13, 9.3, 9.1, 8.9, 9.1, 9.0]}, "r²SCAN+rVV10": {"outcomes": {"50 °C": "no growth of Ni2Al3, with solid AlN favoured", "75 °C": "no growth of Ni2Al3, with solid AlN favoured; the co-reactant by itself, from the clean face, goes on depositing its own metal", "100 to 175 °C": "the cycles deposit an excess of the co-reactant's metal, with solid AlN favoured; the co-reactant by itself, from the clean face, goes on depositing its own metal", "200 to 225 °C": "the cycles deposit an excess of the co-reactant's metal, off the film's composition, with solid AlN favoured; the co-reactant by itself, from the clean face, goes on depositing its own metal", "250 to 375 °C": "the cycles deposit an excess of the co-reactant's metal, with solid AlN favoured; the co-reactant by itself, from the clean face, goes on depositing its own metal", "400 to 650 °C": "the cycles deposit an excess of the co-reactant's metal, with solid C favoured; the co-reactant by itself, from the clean face, goes on depositing its own metal"}, "°C": [100, 150, 200, 250, 300, 350, 400], "Ni in a cycle": [0.0064, 0, 0.6, 0, 0, 0, 0], "Al in a cycle": [6.9, 180, 3700, 23000, 160000, 710000, 1900000], "Ni from the precursor alone, with no sink for its carbon": [0, 0.013, 0, 0, 0, 0, 0], "Ni from the precursor alone, if its residues can form solids, and its carbon graphite, with no barrier": [0, 0.013, 0, 0, 0, 0, 0], "atoms from AlH(CH3)2 alone, in one dose after a long exposure of the clean face": [11, 370, 2800, 25000, 170000, 740000, 1900000], "still_changing_in_the_last_cycle": "50, 125 and 225 to 250 °C", "C left in broken ligands by its first dose": [0.58, 2.0, 8.5, 10, 9.3, 8.3, 7.2], "at_75_°C_where_the_cycles_give_no_growth": {"left_on_each_nm2": {"AlH2(CH3)*": 8.0, "Al*": 6.0, "H*": 2.9, "Ni(iPr-amd)*": 1.6}, "most_limiting_step": "Ni(iPr-amd)* → Ni* + iPr-amd*, in the dose and purge of AlH(CH3)2. Made ten times faster both ways, it raises the growth a few cycles later from 0.00044 to 0.0043, the most of 23 tried that pile up no residue. Over the last 20 of 200 more cycles the mean growth is 0.0036 with that haste, and 0.00043 without. It makes a bare adatom, which real growth may not need."}}, "optB88-vdW": {"outcomes": {"50 to 75 °C": "no growth of Ni2Al3, with solid AlN favoured; the co-reactant by itself, from the clean face, goes on depositing its own metal", "100 to 125 °C": "the cycles deposit an excess of the co-reactant's metal, with solid AlN favoured; the co-reactant by itself, from the clean face, goes on depositing its own metal", "150 °C": "the cycles deposit an excess of the co-reactant's metal, off the film's composition, with solid AlN favoured; the co-reactant by itself, from the clean face, goes on depositing its own metal", "175 °C": "the cycles deposit an excess of the co-reactant's metal, with solid AlN favoured; the co-reactant by itself, from the clean face, goes on depositing its own metal", "200 °C": "the cycles deposit an excess of the co-reactant's metal, off the film's composition, with solid AlN favoured; the co-reactant by itself, from the clean face, goes on depositing its own metal", "225 °C": "the cycles deposit an excess of the co-reactant's metal, with solid AlN favoured; the co-reactant by itself, from the clean face, goes on depositing its own metal", "250 to 375 °C": "the cycles deposit an excess of the co-reactant's metal, with solid C favoured; the co-reactant by itself, from the clean face, goes on depositing its own metal", "400 to 650 °C": "the cycles deposit an excess of the co-reactant's metal, off the film's composition, with solid C favoured; the co-reactant by itself, from the clean face, goes on depositing its own metal"}, "°C": [100, 150, 200, 250, 300, 350, 400], "Ni in a cycle": [0.008, 0.17, 0.47, 0, 0, 0, 1.4], "Al in a cycle": [14, 1600, 15000, 950, 4500, 27000, 110000], "Ni from the precursor alone, with no sink for its carbon": [0, 0, 0, 0, 0, 0.0093, 0.011], "Ni from the precursor alone, if its residues can form solids, and its carbon graphite, with no barrier": [0, 0, 0, 0, 0.0083, 0.0089, 0], "atoms from AlH(CH3)2 alone, in one dose after a long exposure of the clean face": [130, 1300, 2300, 1700, 22000, 58000, 120000], "still_changing_in_the_last_cycle": "50 to 100, 200 to 275 and 325 to 375 °C", "C left in broken ligands by its first dose": [12, 10, 9.2, 9.3, 9.0, 9.0, 9.1], "at_75_°C_where_the_cycles_give_no_growth": {"left_on_each_nm2": {"Al*": 9.1, "Al(CH3)*": 7.9, "H*": 2.6, "CH3C(CH3)N*": 2.3}, "most_limiting_step": "CH3CCH* → CH3CCH(g), in the dose and purge of AlH(CH3)2. Its barrier on the bare face is 2.72 eV. Made ten times faster both ways, it raises the growth a few cycles later from 2.9e-06 to 0.0015, the most of 24 tried that pile up no residue. Over the last 20 of 200 more cycles the mean growth is 0.0041 with that haste, and 1.5e-06 without."}}, "RPBE": {"outcomes": {"50 to 275 °C": "the cycles deposit an excess of the co-reactant's metal, with solid AlN favoured; the co-reactant by itself, from the clean face, goes on depositing its own metal", "300 to 350 °C": "the equations couldn't be integrated", "375 to 650 °C": "the cycles deposit an excess of the co-reactant's metal, with solid C favoured; the co-reactant by itself, from the clean face, goes on depositing its own metal"}, "°C": [100, 150, 200, 250, 400], "Ni in a cycle": [0.0078, 0, 0, 0, 0], "Al in a cycle": [1000, 11000, 5100, 5900, 8600], "Ni from the precursor alone, with no sink for its carbon": [0, 0, 0, 0, 0], "Ni from the precursor alone, if its residues can form solids, and its carbon graphite, with no barrier": [0, 0, 0, 0, 0], "atoms from AlH(CH3)2 alone, in one dose after a long exposure of the clean face": [1300, 11000, 2800, 5100, 8500], "still_changing_in_the_last_cycle": "175 to 225 and 275 °C", "C left in broken ligands by its first dose": [6.5, 6.1, 5.3, 4.6, 1.2]}, "rev-vdW-DF2, if every adsorbate crowds every other": {"50 to 75 °C": "no growth of Ni2Al3, with solid AlN favoured", "100 to 250 °C": "no growth of Ni2Al3, with solid AlN favoured; the co-reactant by itself, from the clean face, goes on depositing its own metal", "275 to 500 °C": "the cycles deposit an excess of the co-reactant's metal, with solid AlN favoured; the co-reactant by itself, from the clean face, goes on depositing its own metal", "525 to 625 °C": "the cycles deposit an excess of the co-reactant's metal, off the film's composition, with solid AlN favoured; the co-reactant by itself, from the clean face, goes on depositing its own metal", "650 °C": "the cycles deposit an excess of the co-reactant's metal, off the film's composition, with solid C favoured; the co-reactant by itself, from the clean face, goes on depositing its own metal"}}, "one_simulated_cycle": {"about": "Cycle 100 of rev-vdW-DF2's simulation at 400 °C, on each nm². Only the largest amounts are given.", "doses": [{"dose": "Ni(iPr-amd)2", "gases_given_off_less_taken_up": {"Al(iPr-amd)(CH3)2(g)": 0.45, "Ni(iPr-amd)2(g)": -0.22, "H2(g)": 0.067, "Al(CH3)3(g)": 0.028, "CH3(g)": 0.0077}, "left_after_its_purge": {"Al*": 12, "C*": 3.1, "CH*": 2.9, "Al(CH3)*": 0.23}, "change_in_solids": {"NiAl3(s)": 0.18}}, {"dose": "AlH(CH3)2", "gases_given_off_less_taken_up": {"AlH(CH3)2(g)": -6100000, "Al(CH3)3(g)": 4200000, "H2(g)": 3100000, "[AlH(CH3)2]2(g)": -89000, "AlH2(CH3)(g)": 390, "CH3(g)": 140, "CH4(g)": 100}, "left_after_its_purge": {"Al*": 12, "C*": 3.0, "CH*": 2.9, "Al(CH3)*": 1.2}, "change_in_solids": {"Al(s)": 2100000}}]}, "simulated_window_up_to_400_°C": {"rev-vdW-DF2": "none", "r²SCAN+rVV10": "none", "optB88-vdW": "none", "RPBE": "none", "agreement": "No functional has one.", "rev-vdW-DF2, if every adsorbate crowds every other": "none"}}